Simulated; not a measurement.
{"step": "cyclo[C(C(CH2)(CH3))CHCHC(CH2)CHCH]* + O* → cyclo[C(C(CH)(CH3))CHCHC(CH2)CHCH]* + OH*", "face": "Ru(0001)", "about": "Part of a network of reactions for the thermal atomic layer deposition of Ru on itself. The slab was cut from the crystal at rev-vdW-DF2's lattice (a = 2.711, c = 4.276 Å), and is 6.4 Å thick, with its lowest 50% of atoms held. In rev-vdW-DF2's tests of this slab with Cl, CO and an adatom, a finer k-mesh than the energies' moved an energy of adsorption by up to 0.01 eV (0.5%), a wider cell (where the site was the same) by 0.01 eV (0.6%), and more held layers by 0.07 eV (3.3%), where the percentages are of those energies' mean size.", "method": "Plane-wave PAW DFT in our DFT code. rev-vdW-DF2 made the structures and vibrations, from starts that learned potentials proposed, and r²SCAN+rVV10, optB88-vdW and RPBE are single points on those structures. optB88-vdW is close kin to rev-vdW-DF2, so their agreement shows little, and RPBE has no dispersion, so it binds large fragments too weakly. A star marks what is adsorbed. Each fragment is alone in its cell on a clean face, where a film that grows is crowded and rough. Energies are electronic, with no zero-point energy unless they say so. The slab is Ru100, with its lowest 50 atoms held, in a cell of 1.59 nm² by 25 Å, with a dipole correction. Its k-mesh is 2×2 shifted for structures and 3×3 shifted for energies, which are extrapolated from a Gaussian smearing of 0.2 eV. Each energy had a search for lower electronic states. rev-vdW-DF2's also tested for a magnet, and the other methods have spin only where it found one. Wavenumbers are with the slab held still, so by the reduced mass the stretch of a bond to one of its atoms is too low, by up to about half where that atom is much the lighter. Reactants and products are each at their lowest found, and apart, from runs that aren't among those timed here. Atoms count as bonded within 1.22 times the sum of their covalent radii plus 0.1 Å, and hollows of different stacking aren't told apart.", "search": "The learned potential PET-MAD began 18 scans and 40 guesses with the bonds half made, and refined the lowest, which it also tried at 24 other places. Another learned potential climbed from 32 copies of the lowest tops. DFT tried 4 of the lowest paths, and a lower one may exist. Moves between sites and conformers are taken to be faster than the step. One calculator jumped between all these structures, which is the likely cause of any warning on its trajectory's energy.", "known_errors": ["Against 15 barriers of small molecules on Ru, Rh, Ir and NiAl, derived from measurements (three are those of functionals that match molecular beams, one of them RPBE), the mean absolute error was 0.41 eV (46% of the mean size) in rev-vdW-DF2, 0.50 (55%) in r²SCAN+rVV10, 0.35 (39%) in optB88-vdW and 0.16 (18%) in RPBE. On average rev-vdW-DF2 put the 7 from the gas 0.56 eV (77%) too low, the 5 splittings on the surface 0.29 eV (31%) too low and the 3 recombinations 0.28 eV (22%) too high. In rev-vdW-DF2, 29 differences between them of over 0.2 eV (0.87 on average) were 58% off, and 86% had the right sign. So rev-vdW-DF2 missed our pass mark (0.2 eV and 25%, with differences under 50% off and 85% right in sign). RPBE met it. Trends between faces are barely tested. No measured case had a halogen, a precursor or a large ligand, or was on Mo or a silicide.", "A random 162 steps were searched again on PET-MAD alone, about three times as hard and from another seed. In rev-vdW-DF2 its top was over 0.1 eV lower (about 14% of a typical barrier) in 24, and that much higher in 11. Only 10 of the lower ones were converged saddles that lead to the products, and those were at most 0.5 eV lower.", "As a test of the program alone, VASP made r²SCAN+rVV10 single points on the same structures for 1099 steps of smaller fragments without spin. Its barriers differed from our DFT code's by a mean 0.004 eV (0.6% of their mean size), and by at most 0.03."], "outcome": "The top is a saddle that was converged on DFT's forces, with a negative curvature along its mode. DFT relaxations from its two sides gave the structures before and after it. Those could stop at 0.05 eV/Å, so either may be a shelf and no true minimum.", "top_above_the_reactants_eV": {"rev-vdW-DF2": 1.55, "r²SCAN+rVV10": 1.71, "optB88-vdW": 1.58, "RPBE": 1.5, "range": "0.21 eV, 13% of their mean size (0.16 eV without RPBE)"}, "reaction_energy_eV": {"rev-vdW-DF2": 0.51, "r²SCAN+rVV10": 0.56, "optB88-vdW": 0.53, "RPBE": 0.45, "range": "0.11 eV, 21% of their mean size (0.05 eV without RPBE)", "signs": "agree"}, "rates": {"about": "By transition-state theory, at kT/h over the highest in free energy of the top and the two sides, with no tunnelling, diffusion or count of equivalent paths. Where two fragments meet, a constant is per site, and is to be multiplied by both coverages. The adsorbate's atoms vibrate harmonically on a rigid slab, with imaginary modes and those under 50 cm⁻¹ raised to that, which understates the entropy of what is loosely bound.", "°C": [200, 300, 400], "forward": {"rev-vdW-DF2_zero_point_change_to_the_top_eV": -0.13, "rev-vdW-DF2_prefactor_over_the_top_at_300_°C_per_s": "9.9e+12", "log10_rate_constant_per_s": {"rev-vdW-DF2": [-2.2, 0.5, 2.4], "r²SCAN+rVV10": [-3.9, -0.9, 1.2], "optB88-vdW": [-2.5, 0.3, 2.2], "RPBE": [-1.6, 1.0, 2.8], "range": [2.3, 1.9, 1.6], "range_without_RPBE": [1.7, 1.4, 1.2]}}, "backward": {"rev-vdW-DF2_zero_point_change_to_the_top_eV": -0.1, "rev-vdW-DF2_prefactor_over_the_top_at_300_°C_per_s": "3.5e+12", "log10_rate_constant_per_s": {"rev-vdW-DF2": [2.5, 4.3, 5.5], "r²SCAN+rVV10": [1.3, 3.3, 4.7], "optB88-vdW": [2.4, 4.2, 5.4], "RPBE": [2.4, 4.2, 5.5], "range": [1.2, 1.0, 0.8], "range_without_RPBE": [1.2, 1.0, 0.8]}}}, "in_rev-vdW-DF2": {"apart": {"cyclo[C(C(CH2)(CH3))CHCHC(CH2)CHCH]*": "C to 1 Ru (×7); C to 2 Ru", "O*": "O to 3 Ru", "cyclo[C(C(CH)(CH3))CHCHC(CH2)CHCH]*": "C to 3 Ru; C to 1 Ru (×7)", "OH*": "O to 3 Ru"}, "along_the_path": {"before": {"eV_against_the_top_on_the_structures_mesh": -1.07, "parting_C11–H13_Å": 1.1, "forming_H13–O22_Å": 2.39, "bonded": "C to 1 Ru (×8); O to 3 Ru"}, "top": {"eV_against_the_top_on_the_structures_mesh": 0.0, "parting_C11–H13_Å": 1.45, "forming_H13–O22_Å": 1.28, "bonded": "C to 1 Ru (×7); C to 3 Ru; H to 1 Ru; O to 3 Ru"}, "after": {"eV_against_the_top_on_the_structures_mesh": -0.85, "parting_C11–H13_Å": 2.84, "forming_H13–O22_Å": 0.98, "bonded": "C to 1 Ru (×7); C to 3 Ru; O to 2 Ru"}}, "at_the_top": {"bonds_to_the_slab_Å": {"C1–Ru(s)": [2.24], "C4–Ru(s)": [2.13], "C5–Ru(s)": [2.38], "C7–Ru(s)": [2.2], "C10–Ru(s)": [2.18], "C11–Ru(s)": [2.19, 2.3, 2.35], "H13–Ru(s)": [1.96], "C18–Ru(s)": [2.15], "C20–Ru(s)": [2.43], "O22–Ru(s)": [2.06, 2.18, 2.2]}, "own_bonds_Å": {"C1–C4": 1.45, "C4–C5": 1.46, "C5–C7": 1.43, "C7–C9": 1.46, "C9–C10": 1.46, "C10–C11": 1.46, "C11–H12": 1.14, "C10–C14": 1.51, "C9–C18": 1.45, "C4–C20": 1.45, "C18–C20": 1.43}, "bader_charge_e": -1.47, "bader_charges_e": {"C1": -0.18, "C4": -0.08, "C5": -0.1, "C7": -0.1, "C9": -0.06, "C10": -0.07, "C11": -0.46, "C14": 0.03, "C18": -0.11, "C20": -0.12, "O22": -0.94}, "work_function_eV": {"clean": 5.29, "with_it": 4.41}, "d_band_centre_of_the_bonded_atoms_when_clean_eV": -1.46, "largest_move_of_a_slab_atom_Å": 0.11, "wavenumbers_cm-1": "1615i 73 106 129 183 191 246 265 280 287 301 314 332 358 371 383 452 474 490 517 544 569 580 645 669 708 729 748 756 791 826 844 912 920 950 952 990 1012 1057 1082 1110 1149 1202 1213 1249 1279 1294 1340 1348 1356 1377 1381 1397 1420 1425 1445 2537 2907 2945 2960 2973 3003 3014 3017 3062 3090", "structure_Å": "C1 0.00 0.00 2.06; H2 0.94 0.48 2.38; H3 -0.89 0.55 2.38; C4 -0.07 -1.44 2.13; C5 1.13 -2.27 2.17; H6 2.07 -1.78 2.48; C7 1.05 -3.69 2.26; H8 1.90 -4.24 2.65; C9 -0.25 -4.36 2.16; C10 -0.34 -5.82 2.22; C11 -1.53 -6.48 1.69; H12 -1.56 -7.58 2.02; H13 -2.96 -6.37 1.91; C14 0.60 -6.60 3.10; H15 0.59 -7.66 2.84; H16 0.30 -6.50 4.16; H17 1.64 -6.25 3.01; C18 -1.45 -3.54 2.18; H19 -2.37 -3.99 2.57; C20 -1.35 -2.12 2.09; H21 -2.24 -1.53 2.36; O22 -4.15 -6.65 1.53; Ru(s) -0.08 -0.98 0.04; Ru(s) 1.34 -3.41 0.09; Ru(s) -0.06 -5.80 0.06; Ru(s) -1.41 -8.15 0.02; Ru(s) -2.79 -5.76 0.05; Ru(s) -1.50 -3.40 0.04; Ru(s) -4.20 -8.10 0.06; Ru(s) -5.47 -5.77 0.04"}}, "notes": ["Whatever has over nine atoms other than H is in a wider cell than the rest. Each energy is taken against its own cell's clean slab."], "run_times": ["a search for a fragment's poses with the learned potential PET-MAD (121 atoms): 779 s on 16 vCPUs (AMD EPYC).", "a search for a step's saddles with the learned potential PET-MAD (122 atoms): 1,332 s on 16 vCPUs (AMD EPYC).", "rev-vdW-DF2 search for a saddle and its ends in our DFT code, with the learned potential PET-MAD choosing the steps, 2 runs (122 atoms): 1,244 to 2,463 s each on 16 vCPUs (AMD EPYC).", "rev-vdW-DF2 relaxation of a slab in our DFT code (100 atoms): 82 s on 16 vCPUs (AMD EPYC).", "rev-vdW-DF2 single point on a slab in our DFT code, with a search for lower electronic states, 3 runs (100 to 122 atoms): 47 to 1,151 s each on 16 vCPUs (AMD EPYC).", "r²SCAN+rVV10 single point on a slab in our DFT code, with a search for lower electronic states, 2 runs (100 to 122 atoms): 266 to 417 s each on 16 vCPUs (AMD EPYC).", "optB88-vdW single point on a slab in our DFT code, with a search for lower electronic states, 2 runs (100 to 122 atoms): 78 to 178 s each on 16 vCPUs (AMD EPYC).", "RPBE single point on a slab in our DFT code, with a search for lower electronic states, 2 runs (100 to 122 atoms): 54 to 126 s each on 16 vCPUs (AMD EPYC).", "searches for saddles and their ends with a learned potential, and not DFT (122 atoms): 24 s on one shared H100.", "rev-vdW-DF2 force constants of an adsorbate by finite differences in our DFT code, 4 runs (122 atoms): 1,503 to 1,856 s each on 16 vCPUs (AMD EPYC)."]}